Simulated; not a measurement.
{"formula": "Y4RuTe3", "space_group": "Cmmm", "property": "optical response and colour of a metal", "method": {"name": "r²SCAN+rVV10", "program": "dft", "known_error": "In our tests on 21 metals, its reflectance near 633 nm missed the measured one by 4 percentage points in the median, but by 19 to 28 in copper, TiN and AuAl₂, and in an earlier test by 38 in VN."}, "notes": ["The spectrum is that of independent particles, without local fields or spin–orbit coupling. The free electrons' damping isn't calculated, but taken as 0.1 eV. The transitions between bands are smeared by 0.1 eV, and their lifetimes, which would smooth peaks and dips, are left out.", "A reflectance is a flat surface's at normal incidence, and the colour is that of its mirror reflection in daylight. They and ε are means over polarisations. The film is free-standing and has that mean ε, and the sunlight is AM1.5G. The sphere is far smaller than the wavelength, and a value for a range is a mean over photon energy. The dip is the lowest clear local minimum from 390 to 750 nm, and its place is only rough.", "The lowest plasmon is taken as the first energy at which ε₁ rises through zero with an ε₂ under 2, or under 5 if that zero is sharp. The strongest peak of energy loss can lie far higher."], "values": {"unscreened_plasma_energy_of_free_electrons_eV": 2.88, "least_unscreened_plasma_energy_over_polarisations_eV": 2.15, "polarisation_of_plasmon_and_onset": "along a", "lowest_plasmon_eV": 1.14, "interband_onset_eV": null, "width_of_clear_window_above_plasmon_eV": 0.0, "reflectance_percent": {"450 nm": 31, "550 nm": 42, "633 nm": 37, "650 nm": 36}, "permittivity_at_633_nm": {"ε1": 13, "ε2": 8.5}, "dip_in_reflectance": {"wavelength_nm": 460, "reflectance_percent": 31}, "interband_ε2": {"0.5 eV": 15, "0.75 eV": 7.9, "1 eV": 3.8, "1.25 eV": 2.0, "1.5 eV": 4.1, "2 eV": 8.9, "3 eV": 8.1, "5 eV": 10}, "colour_CIELAB": {"L*": 69, "a*": -7, "b*": 10, "C*": 12}, "sunlight_absorbed_by_an_opaque_piece_percent": 63, "daylight_through_a_10_nm_film_percent": 34, "width_of_hyperbolic_range_eV": 0.03, "absorption_of_a_small_sphere_in_water_um2_per_um3": {"400 to 700 nm": 11, "700 to 1350 nm": 7.4}, "mean_interband_ε2_from_800_to_2500_nm": 5.7}, "structure": {"cell": {"a": 8.881, "b": 12.221, "c": 4.159}, "sites": [["Y", "4g", 0.2768, 0, 0], ["Y", "4j", 0, 0.2864, 0.5], ["Ru", "2c", 0.5, 0, 0.5], ["Te", "2d", 0, 0, 0.5], ["Te", "4e", 0.25, 0.25, 0]], "relaxed_in": "r²SCAN+rVV10", "starting_structure": "a calculated one from the Alexandria database"}, "ground_state": {"method": "r²SCAN+rVV10", "program": "dft", "energy_above_hull_meV_per_atom": 75, "magnetic_order": "none"}, "notes_on_the_results": {"notes": ["The free electrons' plasma energy is 2.88 eV (3.4 along a, 2.1 along b and 2.9 along c). The plasmon is given for light polarised along a, where the crystal conducts best. With the transitions between bands, the lowest plasmon lies at 1.14 eV, where that polarisation's ε₁ rises through zero and ε₂, with the free electrons' part, is 1.9. By axis, the lowest plasmons are: 1.14 eV along a, none under 8 eV (a zero at 0.69 eV is too damped) along b and none under 8 eV (a zero at 1.10 eV is too damped) along c.", "Up to 8 eV, the mean ε₂ of the transitions between bands has local peaks of 14 at 2.3 eV and 14 at 3.8 eV. For light polarised along a, the ε₂ of the transitions between bands is already over 1 at 0.3 eV, the lowest energy that is looked at, so no onset is given. It is over 1 at the plasmon, so no clear window, in which it would stay under 1, opens there.", "At 633 nm, depending on the polarisation, it reflects 34% along a, 41% along b and 35% along c, a contrast of 7 points.", "Between 0.5 and 5 eV, a small sphere of it in water absorbs with its most prominent peak at 1.04 eV, where its cross-section for each volume is 21 μm² per μm³ and ε is −3.0 + 2.9i for the polarisation that absorbs most. By 5 eV that cross-section has risen further, to 51. The sphere's plasmon needs ε₁ near −3.5 and a small ε₂.", "From 3.96 eV to 4.99 eV, ε₁ is negative for one polarisation and positive for another, and that is the widest of several such stretches. But to count as hyperbolic it has to be larger in size than ε₂ in both, and no such range is 0.05 eV wide. Within that stretch it comes nearest at 4.74 eV, where ε is 0.46 + 13i along a, −1.9 + 12i along b and 1.7 + 11i along c."]}, "run_times": {"this_property": ["r²SCAN+rVV10 single point with independent-particle optics (8 atoms, 288 k-points, 144-point k-mesh for the optics, 143 bands, k·p interpolation between the k-points): 1.8 min on 4 vCPUs (AMD EPYC)."]}}